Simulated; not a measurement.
{"formula": "HoSF", "space_group": "P4/nmm", "property": "elastic stiffness", "method": {"name": "r²SCAN, from the stresses under strains of about 1% with the atoms relaxed, at 0 K", "program": "our DFT code", "known_error": "In our tests of r²SCAN on semiconductors and insulators without moments, the bulk modulus was typically 6% from the measured one (167 crystals), and the shear modulus 4%, mostly too high (57)."}, "notes": ["The constants are the independent ones, in Voigt's notation, with x along a and y in the plane of a and b.", "The first three moduli are a polycrystal's, as Hill's means of Reuss's and Voigt's bounds, and they give the sound speeds and the Debye temperature. The hydrostatic bulk modulus is a single crystal's, in the limit of zero pressure. The minimum conductivity is Cahill's estimate of what vibrations alone would carry in the same solid fully disordered, at high temperature, and isn't the crystal's.", "An elastically stable crystal can still have unstable vibrations.", "With 4f held in the core, any softening from those electrons' order or their response to a strain is left out. In our tests on 19 such crystals of trivalent lanthanides, eight of them elements, the bulk modulus was typically 4% from the measured one.", "The remaining notes are on the crystal's structure and ground state.", "Ho is calculated as trivalent, with its 4f electrons held in the core, so their moment and levels are left out. Its PAW file is pslibrary's, regenerated with an added f projector that was set by agreement with VASP.", "The gap in r²SCAN is typically 20 to 30% too narrow, by our tests."], "caution": "The crystal's structure or ground state is in some doubt; see the notes after the results.", "structure": {"origin_choice": 2, "cell": {"a": 3.743, "c": 6.776}, "sites": [["Ho", "2c", 0.25, 0.25, 0.226], ["S", "2c", 0.25, 0.25, 0.6453], ["F", "2a", 0.75, 0.25, 0]], "relaxed_in": "r²SCAN", "starting_structure": "a measured one from the Crystallography Open Database"}, "values": {"bulk_modulus_GPa": 120, "shear_modulus_GPa": 65.0, "young_modulus_GPa": 165, "poisson_ratio": 0.27, "elastically_stable": true, "elastic_constants_GPa": {"C11": 203, "C12": 82.2, "C13": 82.3, "C33": 186, "C44": 63.8, "C66": 86.8}, "density_g_per_cm3": 7.56, "hydrostatic_bulk_modulus_GPa": 120, "bulk_modulus_bounds_GPa": [120, 120], "shear_modulus_bounds_GPa": [64.2, 65.8], "universal_anisotropy_index": 0.13, "bulk_over_shear_modulus": 1.85, "young_moduli_along_x_y_z_GPa": [154, 154, 138], "linear_compressibilities_along_x_y_z_per_TPa": [2.63, 2.63, 3.06], "longitudinal_sound_speed_km_per_s": 5.23, "transverse_sound_speed_km_per_s": 2.93, "mean_sound_speed_km_per_s": 3.26, "debye_temperature_K": 387, "minimum_lattice_thermal_conductivity_W_per_m_K": 0.98}, "measured": ["Measured: density 7.46 g/cm³ (tetragonal PbFCl type, X-ray density)."], "ground_state": {"method": "r²SCAN", "program": "our DFT code", "energy_above_hull_meV_per_atom": 0, "magnetic_order_without_4f_moments": "none"}, "notes_on_the_results": {"notes": ["The remaining notes are on the crystal's structure and ground state.", "Learned potentials relaxed some other structures of this formula and put them higher, and DFT didn't calculate them, so one may still be lower."]}, "run_times": {"this_property": ["Our DFT code, r²SCAN relaxation in a fixed cell for the elastic constants, 4 runs (6 atoms, 192 k-points): from 13 s (3 steps) to 18 s (4 steps) on 4 vCPUs (AMD EPYC), summing to 61 s."]}}